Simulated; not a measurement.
{"formula": "NpO2Br2", "space_group": "I4/mmm", "property": "band gap", "method": {"name": "HSE06, without phonons or spin–orbit coupling", "program": "dft", "known_error": "We have no test on such magnets, and in our tests on four magnetic dioxides of actinides HSE06 missed the measured gap by 0.3 eV on average."}, "notes": ["Whether the gap is direct is judged in the zone of the magnetic cell, which is twice as large as the crystal's primitive cell and folds its bands.", "Spin–orbit coupling, which is left out, splits a partly filled f shell, and may change this gap markedly.", "The remaining notes are on the crystal's structure and ground state.", "A partly filled 5f shell has several states in r²SCAN, and a calculation can end in one that is up to 0.1 eV per atom above the lowest, with another gap and another ranking of the magnetic orders.", "The ground state's moments on neptunium are the spins alone, without the orbital moments that spin–orbit coupling brings. The real moments on neptunium, and their order, may be quite different, or they may vanish.", "r²SCAN puts the filled 5f levels of neptunium too high and the empty ones too low, so the real gap may be much wider than r²SCAN's, as it was by 1.5 to 2 eV in our tests of three dioxides.", "r²SCAN+rVV10 can choose the wrong magnetic order, or give one to a crystal that really has none."], "structure": {"cell": {"a": 4.066, "c": 15.565}, "sites": [["Np", "2a", 0, 0, 0], ["O", "4c", 0, 0.5, 0], ["Br", "4e", 0, 0, 0.1691]], "relaxed_in": "r²SCAN+rVV10", "starting_structure": "a guess, made by putting other elements into another crystal's structure, and relaxing or resizing it with learned potentials"}, "values": {"band_gap_eV": 1.9, "gap_type": "indirect", "least_direct_gap_eV": 1.93, "band_gap_with_spin_orbit_eV": null}, "ground_state": {"method": "r²SCAN+rVV10", "program": "dft", "energy_above_hull_meV_per_atom": 126, "band_gap_eV": 1.14, "band_gap_with_spin_orbit_eV": 0.55, "magnetic_order": "antiferromagnetic"}, "notes_on_the_results": {"notes": ["HSE06 with spin–orbit coupling isn't set up here for magnets. The change that the coupling makes in r²SCAN+rVV10 would leave a gap of 1.30 eV, but what it does to this partly filled shell there needn't hold in HSE06."]}, "run_times": {"this_property": ["HSE06 single point with band energies, 2 runs (10 atoms, 36 k-points, bands at 5 k-points, spin-polarised): 2.4 to 4.9 min each on 16 vCPUs (Intel Xeon).", "PBEsol+U single point, 2 runs (10 atoms, 15 k-points, spin-polarised): 13 s each on 4 vCPUs (Intel Xeon).", "PBEsol+U search for the lowest filling of the orbitals (10 atoms, 15 k-points, spin-polarised, light settings): 7 s on 4 vCPUs (Intel Xeon).", "Together these used 2.0 vCPU-hours."]}}